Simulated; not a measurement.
{"formula": "Ba3Ag2N", "space_group": "C2/c", "property": "electric field gradients and quadrupole couplings", "method": {"name": "r²SCAN", "program": "dft", "known_error": "In our tests on 74 crystals, 83 quadrupole couplings of various elements lay typically 10% from the measured ones, and within 25% four times in five, though small ones can be far off."}, "notes": ["The gradients are for atoms at rest. Vzz is the tensor's principal value of largest size. A coupling is the size of eQVzz/h, for the isotope's tabulated quadrupole moment Q (Stone, IAEA, INDC(NDS)-0833, 2021). A site's number counts its element's sites in the structure's order."], "caution": "Some of these results are doubtful; see the notes after them.", "values": {"sites": {"Ba1": {"Vzz_1e21_V_per_m2": -19.0, "asymmetry": 0.87, "isotope": "137Ba", "quadrupole_coupling_size_MHz": 108, "highest_NQR_line_MHz": 60.5}, "Ba2": {"Vzz_1e21_V_per_m2": 11.2, "asymmetry": 0.88, "isotope": "137Ba", "quadrupole_coupling_size_MHz": 64.0, "highest_NQR_line_MHz": 35.9}, "Ag": {"Vzz_1e21_V_per_m2": -7.7, "asymmetry": 0.77}, "N": {"Vzz_1e21_V_per_m2": 1.15, "asymmetry": 0.99, "isotope": "14N", "quadrupole_coupling_size_MHz": 0.57, "highest_NQR_line_MHz": 0.569}}}, "structure": {"cell": {"a": 12.472, "b": 8.766, "c": 7.606, "beta": 100.09}, "sites": [["Ba", "4e", 0, 0.1337, 0.25], ["Ba", "8f", 0.1324, 0.4353, 0.9764], ["Ag", "8f", 0.1908, 0.1999, 0.6328], ["N", "4e", 0, 0.4152, 0.25]], "relaxed_in": "r²SCAN", "starting_structure": "a calculated one from the Alexandria database"}, "ground_state": {"method": "r²SCAN", "program": "dft", "energy_above_hull_meV_per_atom": 105, "magnetic_order": "none"}, "notes_on_the_results": {"notes": ["By Löwdin's projections, N's p orbital along the axis of Vzz holds 1.36 electrons, and the two across it 1.38 each on average. These counts move charge from anions to cations, so they compare only between sites with like neighbours, and to about 0.03 electron. In our tests an imbalance of under 0.2 electron followed the gradient poorly.", "At Ba1, Ba2 and Ag, a coarser mesh of k-points may change the gradient by up to a quarter, or by 0.04 × 10²¹ V/m² where it is small.", "Where the asymmetry is near 1, Vzz's sign and axis say little."]}, "run_times": {"this_property": ["r²SCAN single point with electric field gradients, 2 runs (12 atoms): 18 s (245 k-points) and 62 s (480 k-points) on 16 vCPUs (Intel Xeon).", "r²SCAN single point (12 atoms, 245 k-points): 26 s on 16 vCPUs (Intel Xeon).", "Together these used 28 vCPU-minutes."]}}